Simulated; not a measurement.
{"material": "amorphous Si₇₄B₂₆ oxide", "nominal_atomic_percent": {"B": 9.06, "O": 65.16, "Si": 25.78}, "how_its_cells_were_made": "The learned potential PET-MAD-S 1.6 cooled 6 melts of about 100 atoms (starting temperature 4500 K) at 120 K/ps, with its pressure corrected to DFT's, to 45% of their starting temperature, and then to 300 K in a few ps. VASP, in r²SCAN+rVV10 without spin, then relaxed each glass's atoms and volume at 0 K. Springs kept the hot anions from pairing. So fast a quench leaves more disorder than a real glass has, and the composition may really crystallise or unmix.", "cell": "Number 5 of 6. One cell's values scatter about the glass's.", "atoms_in_the_cell": {"B": 10, "O": 67, "Si": 26}, "structure": {"method": "A learned potential's quench, last relaxed in r²SCAN+rVV10 by our DFT code.", "cubic_cell_side_angstrom": 11.144, "positions_angstrom": {"B": [[4.9, 10.55, 0.78], [5.31, 3.35, 10.47], [2.55, 7.02, 2.88], [2.88, 2.52, 10.22], [0.81, 0.52, 6.22], [6.55, 10.98, 8.41], [4.06, 6.88, 0.88], [2.28, 7.93, 7.36], [6.23, 6.41, 1.98], [0.16, 6.9, 6.39]], "O": [[1.51, 6.44, 10.17], [10.81, 3.45, 8.07], [4.03, 3.24, 10.01], [7.03, 3.19, 6.86], [8.0, 1.16, 1.03], [0.48, 9.25, 4.24], [7.04, 0.8, 7.64], [10.06, 3.48, 4.62], [0.53, 10.38, 6.65], [0.79, 8.93, 1.67], [10.55, 6.23, 0.63], [1.85, 4.06, 7.01], [8.25, 10.75, 3.13], [9.85, 10.45, 1.01], [10.49, 7.97, 6.16], [3.5, 7.45, 3.76], [11.11, 5.7, 5.79], [10.35, 6.02, 9.16], [4.02, 6.77, 10.67], [7.79, 7.75, 4.57], [5.9, 5.12, 2.28], [6.74, 4.58, 4.69], [7.3, 10.08, 9.16], [10.53, 3.89, 10.63], [2.91, 6.7, 1.6], [8.48, 4.13, 9.02], [7.43, 8.06, 7.1], [5.43, 1.56, 5.55], [1.89, 2.61, 9.3], [0.71, 0.75, 4.86], [1.12, 1.48, 7.11], [8.7, 5.1, 6.31], [1.22, 6.95, 3.23], [8.27, 4.91, 0.35], [2.86, 8.44, 6.22], [6.31, 5.73, 7.22], [7.54, 6.49, 9.44], [4.52, 3.56, 3.93], [9.42, 10.2, 5.42], [3.54, 10.48, 0.77], [9.81, 8.02, 2.85], [2.73, 1.78, 0.22], [6.02, 4.45, 10.07], [5.28, 7.19, 1.42], [6.85, 10.02, 5.31], [9.26, 5.75, 3.82], [1.07, 10.87, 0.06], [5.89, 2.41, 0.11], [5.55, 0.33, 1.57], [7.97, 1.24, 5.24], [7.49, 6.92, 2.17], [2.98, 1.77, 4.79], [2.86, 8.04, 8.59], [5.55, 9.64, 11.13], [3.45, 5.49, 8.47], [10.11, 3.99, 2.05], [10.02, 1.46, 2.71], [10.91, 8.51, 10.47], [2.03, 0.58, 2.5], [1.02, 2.83, 3.27], [3.5, 5.94, 5.88], [1.21, 7.07, 7.26], [6.59, 2.62, 2.68], [5.19, 10.67, 8.62], [5.6, 7.98, 8.88], [4.23, 3.57, 6.56], [5.33, 7.87, 5.52]], "Si": [[10.82, 9.46, 5.62], [6.5, 1.64, 1.37], [2.95, 6.67, 9.48], [8.57, 7.11, 3.34], [8.13, 10.85, 4.74], [9.08, 0.37, 1.95], [10.55, 2.93, 3.16], [5.82, 9.44, 9.56], [11.11, 6.87, 10.37], [4.26, 2.62, 5.23], [1.72, 1.47, 3.82], [0.04, 9.68, 0.45], [3.27, 4.81, 7.01], [6.83, 8.44, 5.64], [5.99, 3.96, 3.39], [9.8, 5.0, 5.13], [1.17, 2.89, 7.88], [6.73, 7.04, 8.15], [7.14, 4.67, 6.28], [9.86, 4.75, 0.69], [2.31, 0.38, 0.91], [6.85, 1.69, 6.33], [7.54, 4.98, 10.04], [10.08, 4.39, 9.14], [0.26, 8.24, 3.01], [3.79, 7.44, 5.35]]}}, "density": {"method": "The volume that VASP's r²SCAN+rVV10 gave after the learned potential's quench.", "known_error": "It was 4% from the measured density (root mean square) in 45 oxide glasses and dense films.", "g_per_cm3": 2.29}, "thermal_conductivity": {"method": "Calculated by the harmonic theory of Allen and Feldman, in r²SCAN+rVV10 without spin, by our plane-wave PAW DFT code. That relaxed the cell's atoms again at its volume, to 0.003 eV/Å, and found its force constants by perturbation theory, at 500 eV and Γ. They were interpolated to 4×4×4 wavevectors, with the long-ranged forces of the Born charges. A mode's diffusivity sums its couplings to the others by the heat flux, and we gave that sum's delta function a Gaussian's standard deviation of 1.6 meV, which is four spacings of the lower half of the modes. The modes have Bose–Einstein statistics, and the structure is frozen at every temperature. Anharmonicity, the long free paths of sound waves, any electrons' heat and a film's interfaces are left out.", "known_error": "It usually reads low, and it failed its check on films. For about 55 bulk oxide glasses at room temperature, it gave a median 0.8 of the measured value, and 0.65 to 1.1 for eight in ten. About a quarter of those were measured as diffusivities, which we multiplied by our own heat capacities. For 19 oxide and nitride films the median was 0.8 too, but that range was 0.5 to 1.6, and it predicted the changes between one laboratory's films no better than assuming none. In–Zn and In–Ga–Zn oxides read 0.45 to 0.75, and no oxide of Hf or Zr could be checked. Other temperatures are nearly unchecked, and the cold values can be much lower still, as Si₃N₄'s was at 100 K.", "at_300_k_w_per_m_k": 0.895, "along_x_y_and_z_at_300_k_w_per_m_k": [0.992, 0.853, 0.839], "by_temperature_w_per_m_k": {"100 K": 0.44, "150 K": 0.61, "200 K": 0.732, "250 K": 0.824, "300 K": 0.895, "400 K": 0.995, "500 K": 1.06, "600 K": 1.11}}, "dielectric_response": {"method": "Perturbation theory in r²SCAN+rVV10 by our DFT code, on a shifted 2×2×2 mesh, with the ions' part from the harmonic modes at Γ. One soft mode can dominate that part in a cell.", "known_error": "These weren't themselves checked against measurements. In 356 oxide cells both constants were a median 2% above those of a method in VASP, whose static constant erred by about 25% against measured oxides. That one was 1.6 to 1.8 times too high for five of nine films with much La or Zr, and only 0.4 to 0.6 of the four highest measured constants, those of Nb₂O₅, SrTa₂O₆, LaLuO₃ and a bismuth borate.", "electronic_dielectric_constant": 2.24, "static_dielectric_constant": 3.99, "mean_born_charges_e": {"B": 2.28, "O": -1.6, "Si": 3.26}}, "run_times": ["r²SCAN+rVV10 relaxation, perturbation theory with a field and Allen–Feldman sums in our DFT code (103 atoms): 403 s on 16 vCPUs (AMD EPYC)."]}